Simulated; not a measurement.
{"formula": "MgBeO2", "space_group": "Pna2_1", "property": "band gap under pressure", "method": {"name": "r²SCAN, from cells of slightly less and more volume with the shape and atoms relaxed, at 0 K", "program": "dft", "known_error": "In our tests of r²SCAN on nine mostly stiff crystals without moments, the gap's dE/d ln V was on average 1.0 eV from the measured one and its dE/dP 7 meV per GPa, though a soft crystal's error per GPa can be many times that."}, "notes": ["The remaining notes are on the crystal's structure and ground state.", "The gap in r²SCAN is typically 20 to 30% too narrow, by our tests."], "structure": {"cell": {"a": 5.135, "b": 6.017, "c": 4.679}, "sites": [["Mg", "4a", 0.099, 0.1213, 0], ["Be", "4a", 0.0703, 0.6247, 0.0152], ["O", "4a", 0.0468, 0.5982, 0.3634], ["O", "4a", 0.1083, 0.1504, 0.4261]], "relaxed_in": "r²SCAN", "starting_structure": "a calculated one from the Alexandria database"}, "values": {"gap_slope_with_pressure_meV_per_GPa": 39.3, "gap_slope_with_log_volume_eV": -6.54, "least_direct_gap_slope_with_log_volume_eV": -6.54, "hydrostatic_bulk_modulus_GPa": 166}, "ground_state": {"method": "r²SCAN", "program": "dft", "energy_above_hull_meV_per_atom": 103, "band_gap_eV": 5.57, "magnetic_order": "none"}, "notes_on_the_results": {"notes": ["With 2% less and more volume (steps of 0.02 in ln V), and the shape and atoms relaxed, the pressure changes by +3.45 and −3.20 GPa, which is a bulk modulus of 166 GPa. Each 1% of volume changes a by 0.38%, b by 0.26% and c by 0.37%.", "The r²SCAN gap changes by +132 meV when squeezed and by −130 meV when stretched, so dE/d ln V is −6.54 eV and dE/dP is 39.3 meV per GPa.", "The gap stays direct, so the least direct gap has nearly the same slope."]}, "run_times": {"this_property": ["r²SCAN relaxation in a fixed cell, 8 runs (16 atoms, 240 k-points): from 10 s (1 step) to 22 s (4 steps) on 16 vCPUs (AMD EPYC), summing to 2.0 min.", "r²SCAN single point with band energies, 3 runs (16 atoms, 72 k-points): from 18 s (bands at 52 k-points) to 19 s (bands at 54 k-points) on 4 vCPUs (AMD EPYC), summing to 56 s.", "Together these used 35 vCPU-minutes."]}}